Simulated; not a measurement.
{"formula": "BaIrCuGa2", "space_group": "P4/mmm", "property": "Bader charges", "method": {"name": "r²SCAN, with Bader's analysis of the density", "program": "our DFT code", "known_error": "In our tests on over 100 crystals, our DFT code's and VASP's mean charges of an element differed by 0.01 e in the median, and by about 0.3 e at most, in perchlorates, where our DFT code's match a calculation with all the electrons."}, "notes": ["A Bader charge is not an oxidation state: in a salt it's usually smaller, and in an alloy it also counts how the atoms share the space.", "Our own script averages the atoms' charges, and gives any maximum of the density on a bond between two like atoms of a non-metal or metalloid to those atoms.", "Electrons between the atoms, as in an electride, count as an atom's unless the density has a maximum there.", "The values leave out spin–orbit coupling."], "structure": {"cell": {"a": 4.737, "c": 5.072}, "sites": [["Ba", "1a", 0, 0, 0], ["Ir", "1d", 0.5, 0.5, 0.5], ["Cu", "1c", 0.5, 0.5, 0], ["Ga", "2e", 0, 0.5, 0.5]], "relaxed_in": "r²SCAN", "starting_structure": "a calculated one from the Alexandria database"}, "values": {"mean_charges_e": {"Ba": 1.26, "Ir": -1.42, "Cu": -0.19, "Ga": 0.18}, "mean_basin_volumes_Å3": {"Ba": 27.4, "Ir": 25.5, "Cu": 20.1, "Ga": 20.4}}, "ground_state": {"method": "r²SCAN", "program": "our DFT code", "energy_above_hull_meV_per_atom": 75, "magnetic_order": "none"}, "run_times": {"this_property": ["Our DFT code, r²SCAN single point with Bader charges (5 atoms, 768 k-points): 21 s on 4 vCPUs (AMD EPYC)."]}}